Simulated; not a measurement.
{"formula": "Mg6SnO8", "space_group": "Fm-3m", "property": "point defect", "of": {"defect": "Mg on Sn's site"}, "method": {"name": "DD-RSH-CAM supercell at one k-point, with the atoms held where r²SCAN left them after a search in PBEsol, and corrected for its size", "program": "VASP 6.6.1, with our DFT code for the band gap and the permittivities, and pydefect 0.10.1 for the correction"}, "notes": ["VASP then ran DD-RSH-CAM on three of the defect's structures and on the perfect cell, with the atoms held. Those are the states that were stable in r²SCAN or might become so, and the hybrid hasn't tested any other charge. The valence-band top is the perfect cell's highest level, moved by r²SCAN's step from its k-point to the true top, and the gap of 7.5 eV is DD-RSH-CAM's by our DFT code. These values leave out spin–orbit coupling, which hardly changes the ground state's gap. DD-RSH-CAM's share of exact exchange falls from 100% at short range to 32% at long range, which is the inverse of the crystal's electronic permittivity, and is half way between at 0.3 Å.", "Only the nearest neighbours are listed, so longer bonds may be left out.", "In our tests on nine oxides of Zn, Cd or main-group metals, DD-RSH-CAM's gap was always wider than the measured one, by 0.7 eV on average. So this gap may be too wide, and levels may lie nearer one edge or both than is given.", "The remaining notes are on the crystal's structure and ground state.", "The gap in r²SCAN is typically 20 to 30% too narrow, by our tests."], "caution": "Some of these results are doubtful; see the notes after them.", "values": {"host_band_gap_eV": 7.51, "stable_charges": [0, -1, -2], "further_charges_may_be_stable": true, "transition_levels": [{"charges": "0/-1", "above_valence_band_eV": null, "below_conduction_band_eV": null}, {"charges": "-1/-2", "above_valence_band_eV": 3.21, "below_conduction_band_eV": 4.3}]}, "structure": {"cell": {"a": 8.537}, "sites": [["Mg", "24d", 0, 0.25, 0.25], ["Sn", "4a", 0, 0, 0], ["O", "8c", 0.25, 0.25, 0.25], ["O", "24e", 0.2391, 0, 0]], "relaxed_in": "r²SCAN", "starting_structure": "a guess, made by putting other elements into a known structure and scaling its cell"}, "ground_state": {"method": "r²SCAN", "program": "our DFT code", "energy_above_hull_meV_per_atom": 64, "magnetic_order": "none"}, "notes_on_the_results": {"notes": ["The perfect crystal gains by a distortion that a defect or a carrier set off in another calculation, so it is probably unstable at 0 K, and these numbers are for the undistorted form.", "Charges from +2 to −2 were calculated, in a supercell of 90 atoms whose images lie 10.5 Å apart. There, at one mean-value k-point, away from Γ, VASP relaxed 16 defect structures with PBEsol, and then, with r²SCAN, the best at each charge that the defect held. A relaxation stops, often at its first step in the second functional, once it is predicted to gain under 4 meV more in the first or 8 meV in the second, and that gain is counted. One that runs out of steps may have up to 50 meV left. The size correction (after Kumagai and Oba) uses a static permittivity of 9.7.", "As the Fermi level rises through the gap, the defect's charge goes from 0 to −1, then −2. (0/−1) isn't settled: at a charge of 0, a further hole may well be held like the one before it, but this method can't show by how much. (−1/−2) lies 3.21 eV above the valence-band top and 4.30 eV below the conduction-band bottom. It isn't known whether the defect can turn positive.", "Counting from the valence-band top, the study from r²SCAN's energies, in HSE06's gap of 5.6 eV, has (0/−1) not settled; (−1/−2) at 2.59 eV. That puts (−1/−2) 2.98 eV below HSE06's conduction-band bottom. That study's energy at a charge of −1 isn't plain r²SCAN's, whose self-interaction tends to spread a carrier. The trapped hole's energy is taken from its orbital, as calculated in the same structure without that carrier.", "At a charge of −2, it has 6 O at 2.04 Å, where Sn had 6 O at 2.04 Å. At a charge of −1, with one unpaired electron and 84% of the atoms' spin on one O, it has 6 O at 1.97 to 2.21 Å, where Sn had 6 O at 2.04 Å.", "At a charge of −1, DD-RSH-CAM leaves a force of 1.1 eV/Å, net of any in the perfect cell, on an atom, so that state might gain up to some tenths of an eV by relaxing. With self-interaction taken out, the study in r²SCAN traps a hole 2.59 eV from the valence-band top, at a charge of −1. Methods can differ by half an eV or more on such a carrier, even on one structure."], "on_the_method": {"known_error": "This sort of defect wasn't checked systematically, but donors' levels deeper than 0.1 eV were 0.4 eV from measured ones on average, and anion vacancies' 0.2 eV."}}, "run_times": {"this_property": ["Our DFT code, r²SCAN DFPT permittivity and Born charges with their ground state (15 atoms, 4×4×4 k-mesh, further k-points of its own for the field's response): 15 s on 4 vCPUs (AMD EPYC).", "Our DFT code, RPA@r²SCAN dielectric matrix at one q-point with its ground state (15 atoms, 4 k-points, 649 empty bands, 150 eV screening cutoff): 9 s on 16 vCPUs (AMD EPYC).", "Our DFT code, DD-RSH-CAM single point (15 atoms, 3×3×3 k-mesh): 14 s on 16 vCPUs (AMD EPYC).", "Our DFT code, DD-RSH-CAM's screened stand-in single point with band energies (15 atoms, 3×3×3 k-mesh, bands at 1 k-point): 16 s on 16 vCPUs (AMD EPYC).", "Our DFT code, HSE06 single point with band energies (15 atoms, 3×3×3 k-mesh, bands at 1 k-point): 12 s on 16 vCPUs (AMD EPYC).", "Our DFT code, r²SCAN single point with band energies (15 atoms, 5×5×5 k-mesh, bands at 4 k-points): 4 s on 4 vCPUs (AMD EPYC).", "Our DFT code, r²SCAN DFPT Γ-point phonons, permittivity and Born charges with their ground state (15 atoms, 4×4×4 k-mesh, further k-points of its own for the field's response): 16 s on 16 vCPUs (AMD EPYC).", "pydefect, finite-size charge corrections, 26 runs: 2 to 3 s each on 4 vCPUs (AMD EPYC), summing to 63 s.", "Its runs, timed or not, include those on the perfect crystal, and the semilocal search for the defect's structures."]}}